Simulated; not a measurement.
{"series": "Permittivity and gap: perovskite SrTiO₃ with 4 Ca for Sr and 4 M for Ti in 8 formula units, with its cations in a quasi-random order, stress-free", "what_changes": "M", "about": "These values are gathered from the members' own records, and the series may have further members that aren't given here. A pair of members is compared in the methods that have both. The methods disagree on it if two put it in opposite orders, each by more than any stated margin, and it's otherwise too close to tell if one is within that margin. Signs are counted likewise. A percentage is null where the mean size is within the margin. Agreement between methods doesn't show that they're right.", "quantities": [{"quantity": "1000 over the mean static permittivity", "methods_and_checks": ["DFT in VASP at 0 K, in small ordered cells, from structures that the learned potential PET-MAD proposed. Each functional has its own relaxations. A ferroelectric cell's permittivity is that of one frozen domain. So a dopant or strain that makes it more polar can lower it here, and yet raise it at room temperature, by bringing the Curie point nearer. No such permittivity has a check against measurements. Of the checks against measurements that bear on such cells, r²SCAN+rVV10 passed 2 and missed 3, as the members' records say. It missed the check of changes with doping and alloying. A doped cell is one arrangement in one shape of cell, either of which can decide the sign of a change. Undoped SrTiO₃ is slightly ferroelectric here in r²SCAN+rVV10 and PBEsol, but not in the LDA, so a change that undoes this can raise its permittivity. The real crystal isn't polar even when cold, because of its ions' quantum motion, which is left out here."], "members": [{"member": "Hf", "note": "As the cell repeats, its added Ca and Hf atoms form an endless network of sites under 4 Å apart. By formal charges, its ions' shifts give a polarisation in µC/cm² of 8.5 in r²SCAN+rVV10, 8.3 in PBEsol and 7 in the LDA. Its own record lists a doubt.", "r²SCAN+rVV10": 15.6, "PBEsol": 16.7, "LDA": 16.5}, {"member": "Zr", "note": "As the cell repeats, its added Ca and Zr atoms form an endless network of sites under 4 Å apart. By formal charges, its ions' shifts give a polarisation in µC/cm² of 6.9 in r²SCAN+rVV10, 7.4 in PBEsol and 6.2 in the LDA. Its own record lists a doubt.", "r²SCAN+rVV10": 14.1, "PBEsol": 15.1, "LDA": 14.8}], "agreement": {"margin": 0.4, "all methods": {"on_each_member's_sign": {"agree": 2, "disagree": 0}, "on_each_pair's_order": {"agree": 1, "disagree": 0}}, "PBEsol against r²SCAN+rVV10": {"on_each_member's_sign": {"agree": 2, "disagree": 0}, "on_each_pair's_order": {"agree": 1, "disagree": 0}, "mean_difference": 1.05, "mean_absolute_difference_as_percent_of_the_mean_size": 7.1, "mean_absolute_difference_in_changes_between_members_as_percent_of_their_mean_size": 6.7}, "LDA against r²SCAN+rVV10": {"on_each_member's_sign": {"agree": 2, "disagree": 0}, "on_each_pair's_order": {"agree": 1, "disagree": 0}, "mean_difference": 0.8, "mean_absolute_difference_as_percent_of_the_mean_size": 5.4, "mean_absolute_difference_in_changes_between_members_as_percent_of_their_mean_size": 13.3}}}, {"quantity": "the permittivity between fields of ±1 MV/cm along the most polarisable axis", "methods_and_checks": ["DFT in VASP at 0 K, in small ordered cells, from structures that the learned potential PET-MAD proposed. Each functional has its own relaxations. Of the checks against measurements that bear on such cells, r²SCAN+rVV10 passed none and missed 1, as the members' records say. A doped cell is one arrangement in one shape of cell, either of which can decide the sign of a change."], "members": [{"member": "Hf", "note": "As the cell repeats, its added Ca and Hf atoms form an endless network of sites under 4 Å apart. The field switches it in r²SCAN+rVV10 and PBEsol. Its own record lists a doubt.", "r²SCAN+rVV10": 87.0, "PBEsol": 99.0, "LDA": 82.6}, {"member": "Zr", "note": "As the cell repeats, its added Ca and Zr atoms form an endless network of sites under 4 Å apart. The field switches it in r²SCAN+rVV10 and PBEsol. Its own record lists a doubt.", "r²SCAN+rVV10": 96.8, "PBEsol": 107.0, "LDA": 88.0}], "agreement": {"margin": 2.6, "all methods": {"on_each_member's_sign": {"agree": 2, "disagree": 0}, "on_each_pair's_order": {"agree": 1, "disagree": 0}}, "PBEsol against r²SCAN+rVV10": {"on_each_member's_sign": {"agree": 2, "disagree": 0}, "on_each_pair's_order": {"agree": 1, "disagree": 0}, "mean_difference": 11.1, "mean_absolute_difference_as_percent_of_the_mean_size": 12.1, "mean_absolute_difference_in_changes_between_members_as_percent_of_their_mean_size": 18.4}, "LDA against r²SCAN+rVV10": {"on_each_member's_sign": {"agree": 2, "disagree": 0}, "on_each_pair's_order": {"agree": 1, "disagree": 0}, "mean_difference": -6.6, "mean_absolute_difference_as_percent_of_the_mean_size": 7.2, "mean_absolute_difference_in_changes_between_members_as_percent_of_their_mean_size": 44.9}}}, {"quantity": "the gap, in eV", "methods_and_checks": ["DFT in VASP at 0 K, in small ordered cells, from structures that the learned potential PET-MAD proposed. Each functional has its own relaxations, but for the hybrids and any G₀W₀, which are on the r²SCAN+rVV10 structures. Of the checks against measurements that bear on such cells, HSE06 passed 1 and missed none, as the members' records say. A doped cell is one arrangement in one shape of cell, either of which can decide the sign of a change."], "members": [{"member": "Hf", "note": "As the cell repeats, its added Ca and Hf atoms form an endless network of sites under 4 Å apart. Its own record lists a doubt.", "r²SCAN+rVV10": 3.07, "PBEsol": 2.72, "LDA": 2.62, "HSE06": 4.24, "dielectric-dependent hybrid": 4.47}, {"member": "Zr", "note": "As the cell repeats, its added Ca and Zr atoms form an endless network of sites under 4 Å apart. Its own record lists a doubt.", "r²SCAN+rVV10": 3.15, "PBEsol": 2.79, "LDA": 2.7, "HSE06": 4.33, "dielectric-dependent hybrid": 4.53}], "agreement": {"margin": 0.02, "all methods": {"on_each_member's_sign": {"agree": 2, "disagree": 0}, "on_each_pair's_order": {"agree": 1, "disagree": 0}}, "PBEsol against r²SCAN+rVV10": {"on_each_member's_sign": {"agree": 2, "disagree": 0}, "on_each_pair's_order": {"agree": 1, "disagree": 0}, "mean_difference": -0.355, "mean_absolute_difference_as_percent_of_the_mean_size": 11.4, "mean_absolute_difference_in_changes_between_members_as_percent_of_their_mean_size": 12.5}, "LDA against r²SCAN+rVV10": {"on_each_member's_sign": {"agree": 2, "disagree": 0}, "on_each_pair's_order": {"agree": 1, "disagree": 0}, "mean_difference": -0.45, "mean_absolute_difference_as_percent_of_the_mean_size": 14.5, "mean_absolute_difference_in_changes_between_members_as_percent_of_their_mean_size": 0.0}, "HSE06 against r²SCAN+rVV10": {"on_each_member's_sign": {"agree": 2, "disagree": 0}, "on_each_pair's_order": {"agree": 1, "disagree": 0}, "mean_difference": 1.18, "mean_absolute_difference_as_percent_of_the_mean_size": 37.8, "mean_absolute_difference_in_changes_between_members_as_percent_of_their_mean_size": 12.5}, "dielectric-dependent hybrid against r²SCAN+rVV10": {"on_each_member's_sign": {"agree": 2, "disagree": 0}, "on_each_pair's_order": {"agree": 1, "disagree": 0}, "mean_difference": 1.39, "mean_absolute_difference_as_percent_of_the_mean_size": 44.7, "mean_absolute_difference_in_changes_between_members_as_percent_of_their_mean_size": 25.0}}}]}